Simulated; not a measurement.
{"formula": "Rb3Pb2SnCl9", "space_group": "P-3m1", "property": "band gap", "method": {"name": "HSE06, without phonons or spin–orbit coupling, but for the values that name the coupling", "program": "dft", "known_error": "In our tests on 56 compounds of Tl, Pb or Bi, HSE06 without spin–orbit coupling missed the measured gap by 0.5 eV on average, and was usually too wide."}, "notes": ["The change that spin–orbit coupling makes to the gap is from HSE06 made self-consistent with it.", "If this is a halide perovskite, its gap with the coupling is far too narrow: in our tests by 0.5 eV with germanium, and in static cubic cells by 1.1 to 2.1 with tin and 1.5 with lead."], "caution": "The crystal's structure or ground state is in some doubt; see the notes after the results.", "values": {"band_gap_eV": 2.12, "gap_type": "direct", "valence_top_at": "A", "conduction_bottom_at": "A", "least_direct_gap_eV": 2.12, "band_gap_with_spin_orbit_eV": 1.11, "least_direct_gap_with_spin_orbit_eV": 1.11}, "structure": {"cell": {"a": 7.867, "c": 9.748}, "sites": [["Rb", "1a", 0, 0, 0], ["Rb", "2d", "1/3", "2/3", 0.2848], ["Pb", "2d", "1/3", "2/3", 0.8252], ["Sn", "1b", 0, 0, 0.5], ["Cl", "3e", 0.5, 0, 0], ["Cl", "6i", 0.1595, 0.8405, 0.6743]], "relaxed_in": "r²SCAN+rVV10", "starting_structure": "a calculated one from the Alexandria database"}, "ground_state": {"method": "r²SCAN+rVV10", "program": "dft", "energy_above_hull_meV_per_atom": 87, "band_gap_eV": 1.77, "band_gap_with_spin_orbit_eV": 0.78, "magnetic_order": "none"}, "notes_on_the_results": {"notes": ["The remaining notes are on the crystal's structure and ground state.", "The crystal's relaxation moved far from the starting structure."]}, "run_times": {"this_property": ["HSE06 single point (15 atoms, 18 k-points): 8 s on 16 vCPUs (AMD EPYC).", "HSE06 single point with band energies (15 atoms, 9 k-points, bands at 1 k-point): 8 s on 16 vCPUs (AMD EPYC).", "HSE06+SOC single point with band energies (15 atoms, 9 k-points, bands at 1 k-point): 25 s on 32 vCPUs (AMD EPYC).", "Together these used 18 vCPU-minutes."]}}